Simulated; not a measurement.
{"material": "amorphous SiO₂/largely crystalline HfO₂ with an oxide layer of 50% Al and 50% Ca", "family": "dipole layers between amorphous silica and largely crystalline hafnia", "design": {"dopant": "Ca", "codopant": "Al", "share": 50}, "added_cations_1e14_per_cm2": {"Al": 3.63, "Ca": 3.63}, "method": "Learned potentials made this structure. NEP89 quenched the two films, and PET-MAD relaxed them, and then, with every mass set to 25 u, melted the middle of the stack at 5000 K, held it at 3200 K for 4.5 ps, cooled it to 1400 K in 9 ps and then to 100 K, and relaxed it. r²SCAN at 500 eV (PAW, Γ point, dipole correction) then relaxed it for up to 12 steps, towards 0.12 eV/Å. Atoms tagged 0 stayed where the potentials put them, and those tagged 2 moved as one body. The undoped stacks' and crystalline oxides' values were calculated beforehand in the DFT code, with the same PAW files. A threshold shift is the vacuum step of a blank, which is the same stack with a layer of HfO₂, less this stack's.", "check_against_measurements": "This method missed its check: for six elements, differences between mean shifts were 0.32 V off, where 0.25 was allowed and predicting no change gives 0.44. That supports a large change's direction, and not its size. The other quantities are unchecked. Measured with Al alone, in other stacks: +40 mV for each 10¹⁴/cm² (Suarez-Segovia et al., IEEE Electron Device Letters), and +0.12 V for 0.56 nm of its oxide (Zheng et al., IEEE Transactions on Electron Devices, 2022). No measured shift was compared for Ca.", "limits": "There is no silicon channel, gate metal or fixed charge, and the layer was put at the interface by hand. The potentials have no explicit long-range electrostatics. PET-MAD's energies favour large dipoles more than r²SCAN's do, so it probably exaggerates differences between layers. The slab's free faces can set its gap. The melt's height is fixed by an assumed volume for each oxide, which the added thickness mostly repeats.", "note": "This is one small glass. Its step scatters from glass to glass by 0.6 to 1.2 V, depending on the layer, so only the mean of many is a prediction. A state's shares are as the DFT code divides it among the atoms, and another division would give other shares.", "zero_of_the_shifts": "The blank only adds HfO₂ to HfO₂, which should shift nothing, yet its vacuum step lies 0.26 ± 0.05 V from that of the stack with no layer, for an unknown cause. So the zero of these shifts is unsure by about that much, and those from the blank were mostly more negative than the measured ones.", "threshold_shift_of_all_cells_V": {"mean": -0.407, "standard_error": 0.08, "cells": 128, "mean_from_the_stack_with_no_layer": -0.143}, "r2SCAN": {"vacuum_step_hafnia_less_silica_eV": -0.536, "slab_gap_eV": 4.452, "highest_filled_state_shares": {"O": 0.95, "Si": 0.01, "Hf": 0.02, "Al": 0.01, "Ca": 0.01}, "lowest_empty_state_shares": {"O": 0.66, "Si": 0.25, "Hf": 0.01, "Al": 0.01, "Ca": 0.07}, "threshold_shift_V": -0.471, "largest_force_left_eV_per_angstrom": 0.291, "dopants": {"Al": {"effective_coordination_number": 4.04, "oxygen_bond_angstrom": 1.778, "share_of_its_oxygens_on_Si": 0.4, "share_of_its_oxygens_on_Hf": 0.53}, "Ca": {"effective_coordination_number": 4.24, "oxygen_bond_angstrom": 2.315, "share_of_its_oxygens_on_Si": 0.38, "share_of_its_oxygens_on_Hf": 0.75}}, "Si_O_Si_bridges": 42, "oxygens_on_one_Si": 12, "O_O_bonds": 0}, "structure_from_the_learned_potentials": {"cell_angstrom": [10.5, 10.5, 28.0], "elements": "O Si O Si O O O O O O Si O Si O O O O Si O Si O O O Si O O Si O O O O Si Si Si O O Si O Si O O O O O O O Si Si Si O Si O Si Si O Si O O O O Si O Si Si O O O O O O Si O O Hf O O Hf Hf Hf Hf O Hf O O Hf O Hf Hf Hf Hf O Hf O O O Hf O O Hf Hf O O O O O O O O O O O Hf Hf O O O O O Hf O Hf Hf O Hf Hf O O O Hf O O O O O O O Hf O O O O O O O O O Al Al O O O O Al O O O O Ca Ca Ca Ca Al", "tags": "011100111010010010100100011001100000111000110001110100000111101111111011211212222112122221111221122112222122121211212221211211122221121111121211111111111111111111", "positions_angstrom": [[3.092, 1.121, 7.382], [0.394, 6.454, 11.967], [5.434, 5.822, 9.488], [7.538, 8.804, 10.915], [2.183, 6.984, 5.591], [3.866, 6.94, 7.632], [2.104, 2.144, 9.428], [10.484, 4.92, 12.126], [3.021, 0.736, 11.528], [9.058, 6.115, 8.3], [2.683, 9.81, 12.334], [5.565, 9.463, 7.224], [1.804, 0.98, 8.348], [0.118, 6.851, 10.416], [3.583, 2.873, 5.568], [0.832, 9.074, 6.23], [7.238, 2.293, 10.185], [8.568, 6.41, 6.79], [3.278, 8.67, 11.268], [7.041, 9.083, 7.786], [3.903, 4.361, 7.865], [10.105, 7.448, 12.965], [1.005, 6.893, 7.903], [4.42, 4.039, 6.351], [9.868, 6.897, 5.901], [4.692, 6.612, 11.909], [0.004, 8.934, 13.545], [9.535, 0.22, 5.222], [8.294, 2.97, 7.851], [5.808, 2.177, 12.422], [6.658, 9.682, 11.919], [8.001, 0.454, 5.754], [0.483, 0.132, 5.956], [3.167, 1.306, 5.777], [6.786, 10.088, 5.016], [8.024, 4.979, 6.167], [3.208, 7.044, 11.315], [7.209, 7.162, 11.089], [8.006, 2.724, 15.637], [7.524, 7.674, 7.032], [7.779, 2.079, 5.576], [0.487, 0.898, 7.403], [6.911, 9.131, 9.398], [8.242, 3.498, 17.112], [7.997, 10.326, 7.284], [5.934, 3.531, 6.558], [3.774, 6.914, 5.987], [8.625, 2.364, 9.318], [2.349, 2.189, 11.048], [9.774, 8.653, 8.626], [7.532, 3.424, 6.5], [6.265, 4.612, 11.702], [3.947, 5.738, 8.738], [5.308, 9.598, 5.627], [4.627, 8.132, 5.276], [0.841, 7.464, 6.379], [4.285, 0.281, 5.21], [9.681, 3.392, 10.029], [9.324, 10.029, 13.815], [4.596, 1.365, 15.217], [10.019, 9.954, 9.613], [4.343, 5.45, 5.523], [10.232, 7.094, 8.891], [5.984, 6.082, 10.997], [9.265, 0.87, 9.386], [8.818, 2.952, 12.415], [0.946, 2.491, 11.792], [2.957, 6.197, 9.939], [9.118, 9.295, 10.886], [1.712, 0.873, 5.145], [10.119, 3.426, 11.619], [8.139, 9.942, 17.346], [3.791, 3.083, 20.977], [10.411, 0.57, 15.295], [5.452, 5.262, 16.165], [8.992, 8.329, 22.931], [3.796, 10.143, 18.706], [10.288, 3.078, 22.56], [2.377, 8.331, 21.459], [5.04, 3.079, 22.561], [6.512, 10.079, 21.169], [4.11, 3.106, 18.807], [10.294, 1.335, 19.373], [9.041, 6.578, 20.974], [9.391, 9.954, 18.906], [8.991, 1.331, 22.931], [10.288, 6.578, 22.559], [10.29, 10.078, 22.56], [7.626, 1.328, 21.456], [6.93, 8.277, 17.225], [0.208, 6.268, 17.171], [1.456, 4.811, 17.638], [5.154, 4.793, 19.136], [9.04, 10.077, 20.974], [3.743, 8.331, 22.935], [6.64, 5.017, 17.738], [2.0, 6.614, 12.293], [3.742, 4.835, 22.935], [2.376, 4.832, 21.46], [3.905, 6.494, 18.846], [2.839, 6.361, 17.186], [0.933, 4.829, 22.982], [3.742, 1.332, 22.934], [8.992, 4.83, 22.932], [1.263, 6.58, 21.17], [0.02, 8.333, 18.854], [9.042, 3.079, 20.973], [6.185, 8.328, 22.979], [10.49, 4.822, 19.181], [6.514, 3.078, 21.171], [2.626, 4.77, 19.323], [5.04, 10.078, 22.56], [4.856, 3.353, 15.563], [0.698, 8.94, 14.998], [6.184, 1.328, 22.982], [7.982, 8.311, 19.331], [1.263, 3.079, 21.172], [1.263, 10.081, 21.171], [7.627, 4.828, 21.456], [0.536, 2.96, 17.533], [2.375, 1.33, 21.46], [9.426, 6.597, 18.788], [4.989, 1.295, 19.1], [7.626, 8.329, 21.456], [6.589, 1.007, 17.81], [5.644, 7.033, 18.144], [9.464, 2.31, 15.102], [3.791, 10.08, 20.976], [5.039, 6.578, 22.56], [6.512, 6.578, 21.169], [3.792, 6.582, 20.975], [7.95, 4.796, 19.356], [6.882, 3.49, 14.785], [0.934, 8.329, 22.983], [5.782, 2.973, 17.473], [2.52, 1.333, 19.132], [9.352, 3.167, 18.892], [7.832, 1.428, 19.266], [2.972, 8.342, 19.244], [0.934, 1.328, 22.984], [5.597, 9.724, 17.908], [6.184, 4.828, 22.982], [0.299, 0.095, 17.245], [3.225, 3.492, 17.007], [4.273, 4.349, 13.902], [3.501, 9.762, 13.727], [1.055, 1.414, 18.164], [3.191, 0.313, 15.215], [3.502, 3.28, 11.281], [7.281, 1.271, 15.916], [1.678, 1.113, 14.849], [1.096, 9.552, 12.449], [7.22, 3.026, 11.823], [3.047, 10.063, 16.846], [8.027, 6.53, 17.281], [1.157, 10.281, 9.444], [6.263, 8.367, 15.356], [1.406, 8.237, 17.015], [6.508, 10.367, 14.217], [4.88, 6.667, 14.678], [5.497, 0.692, 10.763], [4.748, 3.612, 12.438]]}, "structure_after_r2SCAN": {"cell_angstrom": [10.5, 10.5, 28.0], "elements": "O Si O Si O O O O O O Si O Si O O O O Si O Si O O O Si O O Si O O O O Si Si Si O O Si O Si O O O O O O O Si Si Si O Si O Si Si O Si O O O O Si O Si Si O O O O O O Si O O Hf O O Hf Hf Hf Hf O Hf O O Hf O Hf Hf Hf Hf O Hf O O O Hf O O Hf Hf O O O O O O O O O O O Hf Hf O O O O O Hf O Hf Hf O Hf Hf O O O Hf O O O O O O O Hf O O O O O O O O O Al Al O O O O Al O O O O Ca Ca Ca Ca Al", "tags": "011100111010010010100100011001100000111000110001110100000111101111111011211212222112122221111221122112222122121211212221211211122221121111121211111111111111111111", "positions_angstrom": [[3.092, 1.121, 7.382], [0.408, 6.436, 11.932], [5.435, 5.853, 9.488], [7.56, 8.826, 10.88], [2.183, 6.984, 5.591], [3.866, 6.94, 7.632], [2.072, 2.195, 9.353], [10.468, 4.916, 12.113], [3.112, 0.744, 11.36], [9.058, 6.115, 8.3], [2.764, 9.804, 12.133], [5.565, 9.463, 7.224], [1.804, 0.98, 8.348], [0.127, 6.842, 10.392], [3.583, 2.873, 5.568], [0.832, 9.074, 6.23], [7.327, 2.461, 10.32], [8.568, 6.41, 6.79], [3.26, 8.633, 11.072], [7.041, 9.083, 7.786], [3.903, 4.361, 7.865], [10.122, 7.468, 12.896], [1.005, 6.893, 7.903], [4.42, 4.039, 6.351], [9.868, 6.897, 5.901], [4.678, 6.617, 11.874], [0.093, 8.954, 13.378], [9.535, 0.22, 5.222], [8.294, 2.97, 7.851], [5.818, 2.244, 12.453], [6.711, 9.766, 11.839], [8.001, 0.454, 5.754], [0.483, 0.132, 5.956], [3.167, 1.306, 5.777], [6.786, 10.088, 5.016], [8.024, 4.979, 6.167], [3.207, 7.022, 11.263], [7.22, 7.203, 11.079], [8.412, 2.816, 15.208], [7.524, 7.674, 7.032], [7.779, 2.079, 5.576], [0.487, 0.898, 7.403], [6.933, 9.13, 9.376], [8.565, 3.636, 16.658], [7.997, 10.326, 7.284], [5.934, 3.531, 6.558], [3.774, 6.914, 5.987], [8.643, 2.439, 9.374], [2.471, 2.221, 10.928], [9.788, 8.671, 8.61], [7.532, 3.424, 6.5], [6.323, 4.682, 11.734], [3.947, 5.738, 8.738], [5.308, 9.598, 5.627], [4.627, 8.132, 5.276], [0.841, 7.464, 6.379], [4.285, 0.281, 5.21], [9.836, 3.414, 9.946], [9.451, 10.071, 13.693], [4.974, 1.23, 15.105], [10.015, 9.989, 9.594], [4.343, 5.45, 5.523], [10.228, 7.107, 8.882], [6.003, 6.115, 11.002], [9.247, 0.901, 9.393], [9.045, 2.72, 12.286], [1.15, 2.586, 11.763], [2.927, 6.125, 9.924], [9.146, 9.293, 10.861], [1.712, 0.873, 5.145], [10.257, 3.404, 11.537], [8.464, 10.006, 16.943], [4.116, 3.098, 20.611], [10.759, 0.604, 15.056], [5.96, 5.09, 15.65], [9.316, 8.345, 22.565], [4.142, 10.146, 18.385], [10.613, 3.093, 22.194], [2.702, 8.346, 21.093], [5.365, 3.094, 22.195], [6.837, 10.094, 20.803], [4.466, 3.121, 18.486], [10.612, 1.377, 19.064], [9.366, 6.593, 20.608], [9.695, 9.998, 18.552], [9.316, 1.347, 22.565], [10.613, 6.593, 22.193], [10.614, 10.093, 22.194], [7.95, 1.344, 21.09], [7.277, 8.303, 16.915], [0.567, 6.296, 16.844], [1.773, 4.802, 17.261], [5.484, 4.839, 18.765], [9.365, 10.093, 20.608], [4.067, 8.347, 22.569], [6.974, 5.043, 17.347], [2.006, 6.62, 12.265], [4.067, 4.85, 22.57], [2.701, 4.847, 21.094], [4.219, 6.497, 18.487], [3.229, 6.339, 16.747], [1.257, 4.844, 22.616], [4.067, 1.347, 22.568], [9.317, 4.846, 22.566], [1.588, 6.596, 20.805], [0.313, 8.361, 18.532], [9.367, 3.094, 20.607], [6.51, 8.343, 22.614], [10.82, 4.826, 18.816], [6.838, 3.093, 20.805], [2.948, 4.804, 18.933], [5.364, 10.093, 22.195], [5.093, 3.263, 15.26], [0.882, 8.978, 14.783], [6.509, 1.344, 22.616], [8.276, 8.346, 18.958], [1.588, 3.094, 20.806], [1.588, 10.096, 20.805], [7.951, 4.844, 21.09], [0.852, 2.962, 17.184], [2.7, 1.345, 21.094], [9.761, 6.607, 18.445], [5.324, 1.31, 18.752], [7.95, 8.344, 21.09], [6.894, 1.029, 17.426], [5.873, 6.989, 17.548], [9.898, 2.372, 14.813], [4.116, 10.095, 20.61], [5.364, 6.593, 22.194], [6.837, 6.594, 20.803], [4.116, 6.597, 20.61], [8.275, 4.791, 18.978], [7.38, 3.476, 14.122], [1.259, 8.344, 22.618], [6.114, 2.994, 17.153], [2.861, 1.356, 18.78], [9.653, 3.19, 18.525], [8.152, 1.46, 18.866], [3.293, 8.331, 18.882], [1.259, 1.343, 22.618], [5.947, 9.715, 17.646], [6.509, 4.843, 22.616], [0.65, 0.109, 16.985], [3.566, 3.473, 16.667], [4.228, 4.252, 13.778], [3.628, 9.704, 13.493], [1.376, 1.45, 17.875], [3.519, 0.26, 14.957], [3.675, 3.276, 11.036], [7.623, 1.43, 15.562], [2.037, 1.132, 14.644], [1.161, 9.59, 12.275], [7.361, 3.128, 12.267], [3.38, 9.955, 16.544], [8.37, 6.563, 16.954], [1.164, 10.3, 9.431], [6.525, 8.399, 15.106], [1.728, 8.26, 16.737], [6.96, 10.324, 14.015], [4.885, 6.78, 14.908], [5.669, 0.915, 10.719], [4.806, 3.684, 12.272]]}, "run_times": ["melt and quench of 2 cells with the learned potential PET-MAD, 64 runs (162 atoms): 1,917 to 4,628 s each on 4 vCPUs (AMD EPYC, Intel Xeon).", "r²SCAN relaxation, 128 runs (162 atoms): 103 to 1,247 s each on 16 vCPUs (AMD EPYC, Intel Xeon).", "HSE06 single point, 4 runs (162 atoms): 404 to 486 s each on 16 vCPUs (AMD EPYC)."]}